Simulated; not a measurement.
{"formula": "CsSnI3", "space_group": "Pnma", "property": "a U for most anions' p and metals' d shells, and the gap", "method": {"name": "ACBN0, starting from the crystal as relaxed in r²SCAN+rVV10", "program": "Octopus 16.4; Quantum ESPRESSO 7.5", "run_in": "PBEsol+U by ACBN0", "as_run": ["Octopus calculated a U, less its J, for each shell below, from its own orbitals and occupations by ACBN0, self-consistently in PBEsol, without spin or spin–orbit coupling and with no atom moved."], "by_quantity": ["band gap: PBEsol with ACBN0's U's"], "in_general": "ACBN0 gives most anions' p shells and most metals' filled or filling d shells a U, from their Hartree–Fock energy, self-consistently in PBEsol without spin–orbit coupling. Its orbitals aren't orthogonalised, which can change gaps by 1 eV. A magnet starts from its ground state's order, and its orbitals' states aren't searched. On 67 crystals, four magnetic, our tests missed measured gaps by 0.5 eV on average, and by up to 2.4. Octopus calculates the U's and the bands, and Quantum ESPRESSO checks the gap with the same U's. Our own scripts read the gaps from them.", "caveats": ["Two forms have this group. This is the black perovskite, and the yellow form is calculated apart."]}, "notes": ["Octopus calculated a U, less its J, for each shell below, from its own orbitals and occupations by ACBN0, self-consistently in PBEsol, without spin or spin–orbit coupling and with no atom moved.", "The band edges were sought on the k-mesh, and at the ground state's own edges and nearest valleys."], "values": {"band_gap_by_ACBN0_in_eV": 1.23, "mean_U_of_the_most_electronegative_anion's_p_shell_by_ACBN0_in_eV": 4.2}, "structure": {"cell": {"a": 8.816, "b": 12.326, "c": 8.381}, "sites": [["Cs", "4c", 0.07, 0.25, 0.526], ["Sn", "4a", 0, 0, 0], ["I", "4c", 0.0018, 0.25, 0.0623], ["I", "8d", 0.1992, 0.5311, 0.3055]], "relaxed_in": "r²SCAN+rVV10", "starting_structure": "a calculated one from the Materials Project"}, "notes_on_the_results": {"notes": ["Hubbard U: Sn 4d 17.18, I1 5p 4.18 and I2 5p 4.14 eV. No other shell gets one. A state counts towards a U by its share on that shell, so the U is smaller, often by half, where the shell's band mixes with another.", "Band gap: those U's give 1.23 eV (Quantum ESPRESSO, which checks it, gives 1.23 eV). It is direct. In plain PBEsol, on the same structure, the gap is 0.64 eV."]}, "run_times": {"this_calculation": ["Octopus, PBEsol ACBN0 self-consistent DFT+U ground state with a second run without U (20 atoms, 2×2×2 k-mesh, 50×52×74 real-space grid): 2.0 h on 32 vCPUs (Intel Xeon)."]}}